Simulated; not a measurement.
{"formula": "SnH5C2PO3", "space_group": "Cc", "property": "Seebeck coefficient against doping and temperature", "of": {"carriers": "electrons"}, "method": {"name": "Boltzmann equation at a constant relaxation time, on HSE06's bands with spin–orbit coupling, as our own script fitted them to its levels and r²SCAN's", "program": "The DFT code and BoltzTraP2 26.3.1", "known_error": "In our only tests with gaps over 1 eV in r²SCAN, on three oxides and TiCoSb, whose gaps reach 2.2 eV, it fell short of all 14 measured coefficients, typically by a third. Our checks add no k-points between the lines that a note describes, so a value can occasionally be off by several times what they show, above all where many bands cross near an edge, as in a supercell."}, "notes": ["Each mass is that of one parabolic band with as many electrons and the same conductivity or Seebeck coefficient.", "While one sign of carrier conducts, the coefficient depends on how the relaxation time changes with energy, and not on its length. The second set of values has scattering in proportion to the density of states, which in doped crystals missed measurements by more, nearly always falling short, and sometimes had the wrong sign.", "The highest power factor is sought among the dopings of 10¹⁷ to 10²¹ per cm³ that give the coefficient the carriers' own sign, and leave the Fermi level within 0.5 eV of the gap.", "Doping only moves the Fermi level in the static crystal's bands, which is crude at 10²¹ per cm³. Phonon drag and polarons are left out, and whether the crystal can be so doped or so heated isn't calculated.", "The remaining notes are on the crystal's structure and ground state.", "The gap in r²SCAN+rVV10 is typically 20 to 30% too narrow, by our tests."], "caution": "Some of these results are doubtful; see the notes after them.", "structure": {"cell": {"a": 4.597, "b": 18.291, "c": 6.396, "beta": 99.19}, "sites": [["Sn", "4a", 0, 0.0707, 0], ["H", "4a", 0.0702, 0.2632, 0.188], ["H", "4a", 0.1562, 0.3739, 0.8399], ["H", "4a", 0.2418, 0.2433, 0.9662], ["H", "4a", 0.3222, 0.1696, 0.366], ["H", "4a", 0.411, 0.3044, 0.1615], ["C", "4a", 0.0313, 0.3497, 0.9548], ["C", "4a", 0.1988, 0.2866, 0.0749], ["P", "4a", 0.4401, 0.0774, 0.621], ["O", "4a", 0.2245, 0.4647, 0.2136], ["O", "4a", 0.231, 0.0273, 0.4747], ["O", "4a", 0.3017, 0.1122, 0.7995]], "relaxed_in": "r²SCAN+rVV10", "starting_structure": "a measured one from the Crystallography Open Database"}, "values": {"net_doping_per_cm3": [1e+18, 1e+19, 1e+20, 1e+21], "seebeck_coefficient_microvolt_per_K": {"300 K": [-571, -373, -176, -27], "600 K": [-630, -432, -234, -55], "900 K": [-664, -466, -268, -79]}, "seebeck_coefficient_with_scattering_by_density_of_states_microvolt_per_K": {"300 K": [-564, -366, -170, -16], "600 K": [-619, -421, -222, -35], "900 K": [-648, -449, -250, -51]}, "seebeck_coefficient_by_axis_microvolt_per_K": {"best conducting": {"300 K": [-570, -372, -174, -28], "600 K": [-628, -429, -231, -56], "900 K": [-661, -462, -264, -80]}, "second": {"300 K": [-573, -374, -177, -27], "600 K": [-633, -435, -237, -56], "900 K": [-668, -470, -272, -78]}, "third": {"300 K": [null, null, null, null], "600 K": [null, null, null, null], "900 K": [null, null, null, null]}}, "conductivity_over_relaxation_time_1e18_per_ohm_m_s": {"300 K": [0.021, 0.21, 2.0, 17], "600 K": [0.02, 0.2, 1.9, 16], "900 K": [0.018, 0.18, 1.8, 14]}, "conductivity_over_relaxation_time_by_axis_1e18_per_ohm_m_s": {"best conducting": {"300 K": [0.034, 0.34, 3.3, 26], "600 K": [0.031, 0.31, 3.1, 25], "900 K": [0.029, 0.28, 2.8, 23]}, "second": {"300 K": [0.028, 0.28, 2.8, 23], "600 K": [0.027, 0.27, 2.7, 22], "900 K": [0.025, 0.25, 2.5, 20]}, "third": {"300 K": [null, null, null, null], "600 K": [null, null, null, null], "900 K": [null, null, null, null]}}, "fermi_level_above_the_conduction_band_bottom_eV": {"300 K": [-0.12, -0.05, 0.02, 0.23], "600 K": [-0.27, -0.15, -0.02, 0.22], "900 K": [-0.45, -0.27, -0.08, 0.2]}, "conductivity_mass_in_electron_masses": {"300 K": [1.4, 1.4, 1.4, 1.7], "600 K": [1.4, 1.4, 1.5, 1.8], "900 K": [1.6, 1.6, 1.6, 1.9]}, "seebeck_mass_in_electron_masses": {"300 K": [1.8, 1.8, 1.7, 0.91], "600 K": [1.4, 1.4, 1.4, 0.94], "900 K": [1.3, 1.2, 1.2, 0.92]}, "highest_power_factor_over_relaxation_time_1e10_W_per_m_K2_s": {"300 K": 6.3, "600 K": 12, "900 K": 16}, "doping_at_that_power_factor_per_cm3": {"300 K": 1e+20, "600 K": 2e+20, "900 K": 3e+20}, "seebeck_coefficient_at_that_power_factor_microvolt_per_K": {"300 K": -169, "600 K": -175, "900 K": -179}, "gap_of_these_bands_eV": 5.05}, "ground_state": {"method": "r²SCAN+rVV10", "program": "dft", "energy_above_hull_meV_per_atom": 17, "magnetic_order": "none"}, "notes_on_the_results": {"notes": ["The bands are r²SCAN's, corrected by a fit to HSE06's own levels at 44 k-points. Near the edges the fit misses a point that is left out of it by about 1 meV, on average.", "The bands have a gap of 5.05 eV, against a gap of 4.36 eV in r²SCAN with spin–orbit coupling.", "Within 0.3 eV of their bottom, the conduction bands have minima at the zone-boundary point k = (0.5, 0.5, 0) (one valley). Here k is in the reciprocal axes of the conventional cell. Valleys with a barrier of under 15 meV between them count as one. Where two bands cross, the interpolation can make the crossing look like a valley.", "The sums count the calculated bands' states within 1.2 eV of the band edges, with BoltzTraP2's limit on the Fermi function's argument (fd._FD_XMAX) set to 60. For the second set, our script finds the mean squared velocity at each energy in bins of 0.005 meV, on up to eight randomly shifted k-meshes.", "BoltzTraP2 interpolated the bands from 643 k-points that symmetry leaves distinct, and misses further points near the edges by about 1 meV. The crystal's lattice planes lie up to 9.1 Å apart, so each k-point near a band edge was put on a line of 12 across the zone, at right angles to those planes. As a check, the sums were repeated with lines of half as many, and with a Fourier series that is smoother from one line to the next, each time with other random shifts. That changes the given tables of Seebeck coefficients and conductivities by 1% or less, with a coefficient's size taken as at least 86 μV/K and at most 500. The values along an axis are null wherever it conducts under 2% as well as the best, since the fit's errors of a few meV can exceed the bands' own dispersion along it.", "The values without an axis are for grains of all orientations side by side. In so low a symmetry the axes are the conductivity's principal ones, which are found anew at each doping and temperature. It can conduct under 5% as well along the third as it does at best, so the coefficient there is of little use."]}, "run_times": {"this_property": ["r²SCAN single point (24 atoms, 40 k-points): 16 s on 4 vCPUs (AMD EPYC).", "r²SCAN single point (24 atoms, 162 k-points): 14 s on 16 vCPUs (AMD EPYC).", "r²SCAN single point with band energies, 2 runs (24 atoms, 40 k-points): 13 s (bands at 43 k-points) and 16 s (bands at 104 k-points) on 16 vCPUs (AMD EPYC).", "r²SCAN single point with band energies (24 atoms, 40 k-points, bands at 15 k-points): 17 s on 4 vCPUs (AMD EPYC).", "r²SCAN+SOC single point with band energies, 6 runs (24 atoms, 40 k-points): from 18 s (bands at 8 k-points) to 70 s (bands at 57 k-points) on 16 vCPUs (AMD EPYC), summing to 4.4 min.", "Gaussian-process model of a hybrid's correction to the bands, 3 runs: 2 s each on 4 vCPUs (Intel Xeon), summing to 6 s.", "HSE06+SOC single point with band energies, 2 runs (24 atoms, 15 k-points, light settings): 2.5 min (bands at 16 k-points) and 3.0 min (bands at 20 k-points) on 16 vCPUs (AMD EPYC).", "r²SCAN+SOC single point with band energies, 3 runs (24 atoms, 40 k-points): from 82 s (bands at 120 k-points) to 2.3 min (bands at 119 k-points) on 16 vCPUs (Intel Xeon), summing to 5.1 min.", "BoltzTraP2, band interpolation and Boltzmann transport, 3 runs (24 atoms, 10 bands): from 21 s to 23 s (both of those: 643 irreducible k-points) on 4 vCPUs (AMD EPYC), summing to 67 s.", "BoltzTraP2, band interpolation and search for valleys (24 atoms, 10 bands, 291 irreducible k-points): 4 s on 4 vCPUs (AMD EPYC).", "Together these used 4.3 vCPU-hours."]}}